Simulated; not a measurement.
{"formula": "Mn2InGaO6", "space_group": "R3", "property": "orbital make-up of the electronic states", "method": {"name": "r²SCAN+U (U = 1.7 eV on Mn), with Löwdin's projections of the states", "program": "our DFT code", "known_error": "In our tests on eleven compounds of Cr to Ni, VASP's U, which acts on other orbitals than our DFT code's, gave the d states 1 to 9 points more of the valence edge, in one made the lowest empty state another band's, and moved the d states' centre up by up to 0.4 eV and the anion's p down by up to 0.6 in the five where those were compared, while another choice of orbitals often changes a share by 10 to 60% of itself."}, "notes": ["Our DFT code projects the states on free atoms' orbitals, made orthogonal by Löwdin's method, and our own script averages over energy, so counts and shares are approximate.", "A shell's centre is the mean energy of the middle 80% of its filled states, over all its element's atoms, and its marks are the means around their 10% and 90% points. Its count includes its share of the bonds, so a formally empty shell has one too.", "What a shell has below the lowest energy that is counted, as in the 2s bands of N, O and F, is left out, so its count can be short.", "Energies are from the valence-band top, and states are counted down to −12 eV, or −17 for In 5s and Ga 4s. A shell may have gaps between its marks, so its centre is a mean and needn't be a level. Weight in a distant band can pull a mark far out, and the centre too.", "The U lowers the filled states of the shell that it acts on and raises the empty ones, so these figures depend on its size.", "The shares of the highest filled and the lowest empty state are means over any states that are degenerate with them. Those within 0.3 eV can differ, since a flatter band nearby can outweigh that state.", "The rest of the states lies in shells that aren't named, such as most elements' outer s, or in no orbital, as between the atoms. Most metals' empty p shells aren't projected on, so their neighbours' counts and shares take in part of that weight.", "These states are calculated without spin–orbit coupling, which would split In 5p.", "The remaining notes are on the crystal's structure and ground state.", "In our tests on oxides, the gap in r²SCAN with a U missed measured ones by 0.5 eV on average, and was about as often too wide as too narrow.", "r²SCAN+U can choose the wrong magnetic order, or give one to a crystal that really has none."], "structure": {"cell": {"a": 5.135, "c": 14.094}, "sites": [["Mn", "3a", 0, 0, 0], ["Mn", "3a", 0, 0, 0.4833], ["In", "3a", 0, 0, 0.2065], ["Ga", "3a", 0, 0, 0.6916], ["O", "9b", 0.0112, 0.628, 0.264], ["O", "9b", 0.0435, 0.3612, 0.7523]], "relaxed_in": "r²SCAN+U (U = 1.7 eV on Mn)", "starting_structure": "a calculated one from the Alexandria database"}, "values": {"filled_shells": {"Mn 3d": {"electrons_per_atom": 4.9, "centre_eV": -3.87, "lower_mark_eV": -6.5, "upper_mark_eV": -1.1}, "In 5s": {"electrons_per_atom": 0.6, "centre_eV": -6.38, "lower_mark_eV": -8.0, "upper_mark_eV": -3.5}, "In 5p": {"electrons_per_atom": 0.7, "centre_eV": -4.84, "lower_mark_eV": -6.8, "upper_mark_eV": -2.7}, "Ga 4s": {"electrons_per_atom": 0.5, "centre_eV": -6.96, "lower_mark_eV": -8.1, "upper_mark_eV": -4.2}, "Ga 4p": {"electrons_per_atom": 0.7, "centre_eV": -5.07, "lower_mark_eV": -6.8, "upper_mark_eV": -2.8}, "O 2p": {"electrons_per_atom": 5.0, "centre_eV": -3.92, "lower_mark_eV": -6.5, "upper_mark_eV": -2.0}}, "shares_within_0.3_eV_of_the_valence_band_top_percent": {"O 2p": 49, "Mn 3d": 47, "the rest": 4}, "shares_within_0.3_eV_of_the_conduction_band_bottom_percent": {"Mn 3d": 48, "O 2p": 42, "Ga 4p": 1, "In 5p": 1, "the rest": 8}, "shares_of_the_highest_filled_state_percent": {"O 2p": 51, "Mn 3d": 46, "the rest": 3}, "shares_of_the_lowest_empty_state_percent": {"Mn 3d": 49, "O 2p": 37, "Ga 4p": 2, "In 5p": 1, "In 5s": 1, "the rest": 10}, "other_spins_edge_below_the_valence_band_top_eV": 1.88, "other_spins_edge_above_the_conduction_band_bottom_eV": 1.24, "top_and_bottom_have_opposite_spins": false}, "ground_state": {"method": "r²SCAN+U", "program": "our DFT code", "energy_above_hull_meV_per_atom": 48, "magnetic_order": "ferromagnetic"}, "run_times": {"this_property": ["Our DFT code, r²SCAN+U single point with density of states (10 atoms, 7×7×7 k-mesh, 13×13×13 k-mesh for the density of states, spin-polarised): 57 s on 16 vCPUs (AMD EPYC)."]}}